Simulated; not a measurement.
{"formula": "SrTi(AsO4)2", "space_group": "C2/m", "property": "band gap under pressure", "method": {"name": "r²SCAN, from cells of slightly less and more volume with the shape and atoms relaxed, at 0 K", "program": "dft", "known_error": "In our tests of r²SCAN on nine mostly stiff crystals without moments, the gap's dE/d ln V was on average 1.0 eV from the measured one and its dE/dP 7 meV per GPa, though a soft crystal's error per GPa can be many times that."}, "notes": ["The remaining notes are on the crystal's structure and ground state.", "The gap in r²SCAN is typically 20 to 30% too narrow, by our tests."], "caution": "Some of these results are doubtful; see the notes after them.", "values": {"gap_slope_with_pressure_meV_per_GPa": 17.6, "gap_slope_with_log_volume_eV": -0.95, "least_direct_gap_slope_with_log_volume_eV": -1.13, "hydrostatic_bulk_modulus_GPa": 54.2}, "structure": {"cell": {"a": 8.223, "b": 5.46, "c": 7.42, "beta": 93.28}, "sites": [["Sr", "2a", 0, 0, 0], ["Ti", "2c", 0, 0, 0.5], ["As", "4i", 0.3685, 0, 0.7166], ["O", "4i", 0.2293, 0, 0.5412], ["O", "4i", 0.3012, 0, 0.9222], ["O", "8j", 0.0136, 0.2463, 0.3058]], "relaxed_in": "r²SCAN", "starting_structure": "a calculated one, made by putting other elements into a structure from the Materials Project or the Crystallography Open Database and relaxing it with the learned potential PET-OMat"}, "ground_state": {"method": "r²SCAN", "program": "dft", "energy_above_hull_meV_per_atom": 14, "band_gap_eV": 2.84, "magnetic_order": "none"}, "notes_on_the_results": {"notes": ["With 2% less and more volume (steps of 0.02 in ln V), and the shape and atoms relaxed, the pressure changes by +1.12 and −1.05 GPa, which is a bulk modulus of 54.2 GPa. Each 1% of volume changes a by 0.52%, b by 0.08% and c by 0.38%, and the angles too.", "The r²SCAN gap changes by +20 meV when squeezed and by −18 meV when stretched, so dE/d ln V is −0.95 eV and dE/dP is 17.6 meV per GPa.", "The least direct gap changes by +23 meV when squeezed and by −22 meV when stretched, so its dE/d ln V is −1.13 eV and its dE/dP is 20.8 meV per GPa.", "A slope of under 1 eV in the volume is within the method's error, so even its sign is unsure."]}, "run_times": {"this_property": ["r²SCAN relaxation in a fixed cell, 7 runs (12 atoms, 240 k-points): from 11 s (2 steps) to 15 s (6 steps) on 16 vCPUs (AMD EPYC), summing to 94 s.", "r²SCAN single point with band energies, 3 runs (12 atoms, 63 k-points): from 11 s (bands at 42 k-points) to 12 s (bands at 53 k-points) on 4 vCPUs (AMD EPYC), summing to 34 s.", "Together these used 27 vCPU-minutes."]}}